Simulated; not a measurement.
{"formula": "Ti4Ta5Nb4", "space_group": "C2/m", "property": "magnetic ground state among collinear orders", "method": {"name": "r²SCAN", "program": "dft", "known_error": "On metals with no moment on V to Ni or in an f shell in our tests, it told rightly whether a magnet has a net moment or is an antiferromagnet in 4 of 7, gave moments to 7 of 18 that have no magnetic order, and made weak magnets' moments several times too large. Its competing phases and elements may have used any of our builds. Put on one zero, their energies agreed within 0.13 meV per atom in nine of ten, but about one magnetic run in fifty ended in another state."}, "notes": ["The moments are spins alone, and a site's is that within a sphere whose radius is about 0.4 of its atom's shortest bond.", "A label such as Ti1 counts that element's sites, in the structure's order.", "r²SCAN can give a metal moments that are too large, or that the real one lacks, and can choose the wrong order."], "caution": "Some of these results are doubtful; see the notes after them.", "values": {"magnetic_order": "antiferromagnetic", "kind_of_order_is_decided_in_this_method": false, "net_moment_μB_per_formula_unit": 0.0, "site_moments_μB": {"Ti1": [0.23, -0.23], "Ti2": [0.61, -0.61], "Ta2": [0.14, -0.14], "Ta3": [0.03, -0.03], "Nb1": [0.08, -0.08], "Nb2": [0.12, -0.12]}, "list_of_orders": [{"order": "the ground state's order (spins opposed in all of the Ti1–Ti2 pairs at 2.87 Å, none of the Ti2–Ti2 pairs at 2.95 Å, none at 4.57 Å and all of the Ti1–Ti1 pairs at 5.35 Å)", "energy_meV_per_magnetic_atom": -0.7}, {"order": "parallel spins", "energy_meV_per_magnetic_atom": 0}, {"order": "spins opposed in none of the Ti1–Ti2 pairs at 2.87 Å, all of the Ti2–Ti2 pairs at 2.95 Å, none at 4.57 Å and all of the Ti1–Ti1 pairs at 5.35 Å", "energy_meV_per_magnetic_atom": 1.0}]}, "structure": {"cell": {"a": 13.551, "b": 4.665, "c": 8.499, "beta": 120.6}, "sites": [["Ti", "4i", 0.0815, 0, 0.6999], ["Ti", "4i", 0.3802, 0, 0.4585], ["Ta", "2a", 0, 0, 0], ["Ta", "4i", 0.3076, 0, 0.7615], ["Ta", "4i", 0.4612, 0, 0.1507], ["Nb", "4i", 0.1499, 0, 0.3885], ["Nb", "4i", 0.2327, 0, 0.079]], "relaxed_in": "r²SCAN", "starting_structure": "a calculated one from the Alexandria database"}, "ground_state": {"method": "r²SCAN", "program": "dft", "energy_above_hull_meV_per_atom": 50}, "notes_on_the_results": {"notes": ["By their coarse meshes of k-points, the list's energies can be several meV off.", "The magnetic order is undecided, since the lowest states are too close to rank with confidence. One of them has a net moment of 0.9 μB per formula unit, and the values are for another. Spins are parallel out to 5.52 Å, and opposed in all of the Ti2–Ti2 pairs at 7.12 Å and in none at 7.17 Å. That leaves out the Ti atoms with smaller moments.", "This is the lowest state found from 25 collinear starts. The list's distances and energies, per magnetic atom, are from rougher runs with fewer k-points, on the structure relaxed from parallel spins. With the full k-points, and relaxed only where that promised a gain, this state lies 1.8 meV per magnetic atom below parallel spins. Relaxing this order promised next to no gain, so its structure is the one to which the parallel start relaxed. The list leaves out further states, from +1.8 up. The atoms that count as magnetic here are half of the Ti.", "Its bands and formation energy have no values with spin–orbit coupling, since the further runs for that didn't find the crystal's magnetic state again.", "The sizes of their spin moments in μB with the coupling, and in brackets without it, are: Ti 0.27 to 0.53 (0.31 to 0.53)."]}}